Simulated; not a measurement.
{"formula": "Cu4Au5", "space_group": "I4/mmm", "property": "relaxed structure and formation energy", "method": {"name": "r²SCAN", "program": "our DFT code", "known_error": "On alloys and other crystals with few anions or none in our tests, it missed measured formation enthalpies by 0.05 eV per atom and volumes by 1.5% on average. Its competing phases and elements may have used any of our builds. Put on one zero, their energies agreed within 0.13 meV per atom in nine of ten, but about one magnetic run in fifty ended in another state."}, "notes": ["A learned potential took the relaxation's first steps, and DFT finished it. No distortion of lower symmetry was looked for, except any that an order of spins or orbitals brings, so the crystal may be unstable against one.", "The values with spin–orbit coupling rest on a further run, with no atom moved. All the others leave it out. In our tests on six compounds, our DFT code and VASP differed by 0.01 eV per atom on average in the coupling's effect on the formation energy.", "The hull is built from a list of measured and predicted phases of these elements, in the same method. Most of those were relaxed by a learned potential and then loosely by DFT, which in a few left the potential's cell as it was.", "In our tests the cohesive energies of 22 transition metals missed by 0.4 eV per atom on average, and a compound carries its elements' errors in proportion.", "The states at the Fermi level are averaged over about 0.1 eV.", "A label such as Au1 counts that element's sites, in the structure's order.", "The formation energy is relative to fcc Cu and fcc Au."], "values": {"formation_energy_eV_per_atom": -0.031, "energy_above_hull_meV_per_atom": 21, "cohesive_energy_eV_per_atom": 3.66, "band_gap_eV": 0.0, "states_at_fermi_level_per_eV_per_atom": 0.28, "unenhanced_sommerfeld_coefficient_mJ_per_K2_per_mol_of_atoms": 0.65, "density_g_per_cm3": 15.26, "volume_Å3_per_atom": 14.98, "magnetic_order": "none", "formation_energy_with_spin_orbit_eV_per_atom": -0.044, "band_gap_with_spin_orbit_eV": 0.0, "states_at_fermi_level_with_spin_orbit_per_eV_per_atom": 0.28, "dimensions_of_bonding": 3, "is_polar": false, "nearest_neighbours_Å": {"Cu–Cu": 2.68, "Cu–Au": 2.69, "Au–Au": 2.73}, "neighbours": {"Cu": "4 Cu (2 at 2.68 and 2 at 2.89 Å) and 8 Au (4 at 2.69, 2 at 2.77 and 2 at 2.80 Å) [cuboctahedron]", "Au1": "4 Au at 2.73 Å and 8 Cu at 2.77 Å [cuboctahedron]", "Au2": "6 Cu (4 at 2.69 and 2 at 2.80 Å) and 6 Au (1 at 2.73, 4 at 2.84 and 1 at 3.02 Å) [cuboctahedron]"}, "lowest_mixture_of_other_formulas": [{"formula": "Cu2Au3", "space_group": "I4/mmm", "share_of_atoms": 0.556, "formation_energy_eV_per_atom": -0.05, "structure_is_from": "Alexandria"}, {"formula": "CuAu", "space_group": "P4/mmm", "share_of_atoms": 0.444, "formation_energy_eV_per_atom": -0.055, "structure_is_from": "the Materials Project"}], "energy_above_that_mixture_meV_per_atom": 21}, "structure": {"cell": {"a": 8.486, "c": 3.745}, "sites": [["Cu", "8h", 0.3297, 0.3297, 0], ["Au", "2a", 0, 0, 0], ["Au", "8i", 0.322, 0, 0]], "relaxed_in": "r²SCAN", "before_relaxation": {"source": "a calculated one from the Alexandria database", "space_group": "I4/mmm", "cell": {"a": 8.771, "c": 3.63}, "sites": [["Cu", "8h", 0.3285, 0.3285, 0], ["Au", "2a", 0, 0, 0], ["Au", "8i", 0.321, 0, 0]]}}, "notes_on_the_results": {"notes": ["Another structure of this formula, one from Alexandria in space group Immm, lies 1 meV per atom below the crystal, which counts as a tie, and has nearly the same volume.", "No lower state came from starting with parallel spins."]}, "run_times": {"relaxation_and_ground_state": ["The learned potential PET-MAD, first guess at the structure, which DFT may not use (9 atoms): 22 s on 4 vCPUs (AMD EPYC).", "Our DFT code, r²SCAN single point, 5 runs (9 atoms): from 6 s (320 k-points, light settings) to 20 s (648 k-points) on 4 vCPUs, summing to 68 s.", "Our DFT code, r²SCAN relaxation, 2 runs (9 atoms): 23 s (648 k-points, 7 steps) and 24 s (320 k-points, 6 steps) on 4 vCPUs (Intel Xeon 6975P-C).", "Our DFT code, r²SCAN single point with band energies (9 atoms, 375 k-points, bands at 159 k-points): 18 s on 4 vCPUs (AMD EPYC 9R45).", "Our DFT code, r²SCAN single point with density of states (9 atoms, 192 k-points, 1,536-point k-mesh for the density of states): 23 s on 4 vCPUs (Intel Xeon 6975P-C).", "Our DFT code, r²SCAN+SOC single point with density of states (9 atoms, 192 k-points, 1,536-point k-mesh for the density of states): 2.2 min on 4 vCPUs (Intel Xeon Platinum 8488C).", "Together these used 21 vCPU-minutes."]}}